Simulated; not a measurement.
{"formula": "Sr2YMnO5", "space_group": "Cmc2_1", "property": "refractive index and optical absorption", "method": {"name": "r²SCAN+U by independent particles, moved to HSE06's gap, without excitons, local fields, phonons or spin–orbit coupling", "program": "dft", "known_error": "We have no test on magnets, and in our tests on 54 other crystals with direct gaps over 1.2 eV, it missed the refractive index measured below the gap by 3% on average."}, "notes": ["In a magnet one shift for all transitions is crude, and those within an ion's own shell, which colour many such crystals, are missing.", "The onsets share the error of HSE06's gap. In our tests on 44 magnetic insulators of 3d metals, HSE06 missed the measured gap, mostly an edge of absorption, by 0.7 eV on average, and was usually too wide.", "The remaining notes are on the crystal's structure and ground state.", "In our tests on oxides, the gap in r²SCAN with a U missed measured ones by 0.5 eV on average, and was about as often too wide as too narrow.", "r²SCAN+U can choose the wrong magnetic order, or give one to a crystal that really has none."], "caution": "Some of these results are doubtful; see the notes after them.", "values": {"refractive_index_at_long_wavelengths": 1.95, "electronic_permittivity": 3.79, "refractive_index_at_589_nm": 2.0, "refractive_index_at_589_nm_by_polarisation": {"along a": 1.97, "along b": 2.07, "along c": 1.97}, "birefringence_at_long_wavelengths": 0.097, "birefringence_at_589_nm": 0.1, "abbe_number": 21, "onset_of_direct_absorption_at_1_per_μm_eV": 3.24, "onset_above_band_gap_eV": 0.04, "onset_of_direct_absorption_at_10_per_μm_eV": 3.4, "direct_absorption_at_589_nm_per_μm": 0, "efficiency_of_an_ideal_solar_cell_0.5_μm_thick_by_direct_absorption_percent": 2.5}, "structure": {"cell": {"a": 3.452, "b": 13.289, "c": 11.279}, "sites": [["Sr", "4a", 0, 0.0896, 0], ["Sr", "4a", 0, 0.149, 0.3767], ["Y", "4a", 0, 0.2107, 0.657], ["Mn", "4a", 0, 0.4782, 0.2365], ["O", "4a", 0, 0.0456, 0.6462], ["O", "4a", 0, 0.2726, 0.0252], ["O", "4a", 0, 0.3322, 0.2823], ["O", "4a", 0, 0.3789, 0.6951], ["O", "4a", 0, 0.4858, 0.9006]], "relaxed_in": "r²SCAN+U (U = 1.7 eV on Mn)", "starting_structure": "a calculated one from the Alexandria database"}, "ground_state": {"method": "r²SCAN+U", "program": "dft", "energy_above_hull_meV_per_atom": 92, "magnetic_order": "antiferromagnetic"}, "notes_on_the_results": {"notes": ["Every transition is moved up by 1.34 eV, which makes the least direct gap 3.24 eV, as in HSE06. The band gap in HSE06 is 3.20 eV, and without phonons nothing is absorbed between the two.", "The transition across r²SCAN+U's least direct gap is weak: its Kane energy 2|p|²/m is 0.23 eV, as a mean over polarisations (0.00 along a, 0.00 along b and 0.69 along c). The first transition at that point whose mean Kane energy is 1 eV or more lies 3.01 eV higher.", "Some polarisation reaches 1 per μm at 3.24 eV, and at 3.42 eV all of them do, a spread of 0.18 eV. By axis, it is first reached at 3.31 eV along a, 3.42 eV along b and 3.24 eV along c.", "Up to 10 eV, the mean ε₂, smoothed by 0.1 eV, has peaks of 1.3 at 3.5 eV, 1.1 at 4.8 eV, 3.4 at 6.8 eV and 3.8 at 8.2 eV.", "The order of its spins splits polarisations that the given structure makes alike, so the spread of the onsets is unsure, and the birefringence may owe something to that order."]}, "run_times": {"this_property": ["HSE06 single point with band energies (36 atoms, 12 k-points, bands at 6 k-points, spin-polarised): 77 s on 16 vCPUs (AMD EPYC).", "r²SCAN+U single point with independent-particle optics (36 atoms, 90 k-points, 342 bands, k·p interpolation between the k-points, spin-polarised): 5.2 min on 16 vCPUs (AMD EPYC).", "r²SCAN+U single point with independent-particle optics (36 atoms, 90 k-points, 1 k-point for the optics, 132 empty bands, spin-polarised): 2.5 min on 16 vCPUs (AMD EPYC).", "Together these used 2.4 vCPU-hours."]}}